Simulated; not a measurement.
{"formula": "C15H10ClNO4S", "space_group": "P-1", "property": "relaxed structure and formation energy", "method": {"name": "r²SCAN+rVV10", "program": "dft", "known_error": "On molecular and organic crystals with hydrogen in our tests, none with a Hubbard U, it put 14 formation energies 0.1 eV per atom below their measured enthalpies, and made volumes 5% too small, on average. Its competing phases and elements may have used any of our builds. Put on one zero, their energies agreed within 0.13 meV per atom in nine of ten, but about one magnetic run in fifty ended in another state."}, "notes": ["The hull is built from a list of measured and predicted phases of these elements, in the same method. Most of those were relaxed by a learned potential and then loosely by DFT, which in a few left the potential's cell as it was.", "The formation energy leaves out zero-point energy, which matters with so much hydrogen, and in our tests those of compounds rich in N–H bonds lay 0.06 to 0.19 eV per atom below their measured enthalpies.", "The cohesive energy is relative to free atoms, and not to free molecules.", "An organic compound can lie far above the hull and still keep, since its bonds change only over high barriers.", "The groups are judged by their atoms' distances, and leave out bonds to metals.", "A label such as C1 counts that element's sites, in the structure's order.", "The formation energy is relative to graphite, H₂ molecules, O₂ molecules, N₂ molecules, orthorhombic S₈ and Cl₂ molecules.", "Our list of phases has no other structure of this formula, so none was compared."], "caution": "Some of these results are doubtful; see the notes after them.", "structure": {"cell": {"a": 4.588, "b": 11.802, "c": 12.535, "alpha": 79.53, "beta": 87.26, "gamma": 89.32}, "sites": [["C", "2i", -0.0294, 0.1831, 0.3586], ["C", "2i", 0.1115, 0.0891, 0.3156], ["C", "2i", 0.1131, 0.5915, 0.2852], ["C", "2i", 0.0927, 0.0783, 0.2063], ["C", "2i", 0.2333, 0.7451, 0.698], ["C", "2i", 0.1773, 0.6341, 0.1758], ["C", "2i", 0.2248, 0.9881, 0.1649], ["C", "2i", 0.2713, 0.0058, 0.3829], ["C", "2i", 0.2571, 0.497, 0.3407], ["C", "2i", 0.3613, 0.6516, 0.6511], ["C", "2i", 0.4618, 0.5158, 0.8254], ["C", "2i", 0.3838, 0.907, 0.2334], ["C", "2i", 0.4076, 0.9163, 0.342], ["C", "2i", 0.3943, 0.5808, 0.1215], ["C", "2i", 0.5316, 0.5585, 0.7157], ["H", "2i", 0.0837, 0.7398, 0.5243], ["H", "2i", 0.0628, 0.7087, 0.1343], ["H", "2i", 0.2141, 0.4676, 0.4269], ["H", "2i", 0.2862, 0.5539, 0.8678], ["H", "2i", 0.2074, 0.982, 0.0803], ["H", "2i", 0.2824, 0.0123, 0.4675], ["H", "2i", 0.5099, 0.7442, 0.8312], ["H", "2i", 0.4682, 0.1471, 0.6046], ["H", "2i", 0.5099, 0.1634, 0.798], ["H", "2i", 0.544, 0.3836, 0.9622], ["O", "2i", 0.0511, 0.1977, 0.4553], ["O", "2i", 0.2097, 0.8451, 0.9678], ["O", "2i", 0.1589, 0.2797, 0.0893], ["O", "2i", 0.323, 0.6478, 0.5536], ["N", "2i", 0.311, 0.7664, 0.7997], ["S", "2i", -0.0648, 0.1922, 0.1186], ["Cl", "2i", 0.1499, 0.339, 0.6459]], "relaxed_in": "r²SCAN+rVV10", "before_relaxation": {"source": "a measured one from the Crystallography Open Database", "space_group": "P-1", "cell": {"a": 4.715, "b": 12.288, "c": 12.581, "alpha": 81.37, "beta": 84.46, "gamma": 85.61}, "sites": [["C", "2i", 0.0006, 0.1794, 0.3538], ["C", "2i", 0.1488, 0.0852, 0.3085], ["C", "2i", 0.1505, 0.5854, 0.2851], ["C", "2i", 0.1507, 0.076, 0.1992], ["C", "2i", 0.19, 0.7482, 0.7015], ["C", "2i", 0.2288, 0.6251, 0.1786], ["C", "2i", 0.2846, 0.9852, 0.1566], ["C", "2i", 0.2904, 0.0015, 0.3747], ["C", "2i", 0.2899, 0.4938, 0.3383], ["C", "2i", 0.3263, 0.6547, 0.6542], ["C", "2i", 0.4057, 0.5222, 0.8248], ["C", "2i", 0.4223, 0.9039, 0.2246], ["C", "2i", 0.4271, 0.9127, 0.3322], ["C", "2i", 0.4523, 0.5714, 0.1248], ["C", "2i", 0.4876, 0.5619, 0.7173], ["H", "2i", 0.0372, 0.7596, 0.5257], ["H", "2i", 0.132, 0.687, 0.1438], ["H", "2i", 0.2366, 0.4691, 0.4105], ["H", "2i", 0.2568, 0.5583, 0.8623], ["H", "2i", 0.2815, 0.9796, 0.0838], ["H", "2i", 0.2926, 0.0057, 0.4478], ["H", "2i", 0.4144, 0.7519, 0.8277], ["H", "2i", 0.4759, 0.1421, 0.6233], ["H", "2i", 0.4875, 0.1575, 0.8025], ["H", "2i", 0.491, 0.4016, 0.9465], ["O", "2i", 0.0663, 0.1906, 0.4516], ["O", "2i", 0.1096, 0.8431, 0.9747], ["O", "2i", 0.226, 0.2672, 0.0935], ["O", "2i", 0.3079, 0.6506, 0.5564], ["N", "2i", 0.2456, 0.7656, 0.8066], ["S", "2i", 0.0097, 0.189, 0.1148], ["Cl", "2i", 0.1283, 0.3463, 0.6455]]}}, "values": {"formation_energy_eV_per_atom": -0.206, "energy_above_hull_meV_per_atom": 291, "cohesive_energy_eV_per_atom": 5.19, "band_gap_eV": 1.94, "gap_is_direct": false, "least_direct_gap_eV": 2.04, "density_g_per_cm3": 1.67, "volume_Å3_per_atom": 10.42, "magnetic_order": "none", "covalent_groups_of_non_metals_per_formula_unit": {"C15H10ClNO4S": 1}, "dimensions_of_bonding": 0, "is_polar": false, "nearest_neighbours_Å": {"H–N": 1.02, "H–O": 1.02, "C–H": 1.08, "C–O": 1.25, "C–C": 1.38, "O–S": 1.44, "C–Cl": 1.73}, "neighbours": {"C1 and C10": "1 O at 1.25 to 1.32 Å and 2 C at 1.39 to 1.48 Å", "C2 and C15": "3 C at 1.40 to 1.48 Å", "C3": "2 C at 1.38 and 1.39 Å (122° apart) and 1 Cl at 1.73 Å", "C4": "2 C at 1.39 and 1.41 Å (122° apart) and 1 S at 1.75 Å", "C5": "2 C at 1.39 and 1.45 Å and 1 N at 1.41 Å", "C6, C7, C8, C9, C11, C12, C13 and C14": "1 H at 1.08 Å and 2 C at 1.38 to 1.40 Å (C–C–C 119 to 121°)", "H1": "1 O at 1.02 Å, facing 1 O at 1.54 Å (O–H···O 150°)", "H2, H3, H4, H5, H6, H8, H9 and H10": "1 C at 1.08 Å", "H7": "1 N at 1.02 Å, facing 1 O at 1.85 Å (N–H···O 168°)", "O1": "1 H at 1.02 Å and 1 C at 1.32 Å", "O2 and O3": "1 S at 1.44 to 1.45 Å", "O4": "1 C at 1.25 Å", "N": "1 H at 1.02 Å, 1 C at 1.41 Å and 1 S at 1.62 Å (C–N–S 120°)", "S": "2 O at 1.44 and 1.45 Å (118° apart), 1 N at 1.62 Å and 1 C at 1.75 Å", "Cl": "1 C at 1.73 Å"}, "lowest_mixture_of_other_formulas": [{"formula": "C", "share_of_atoms": 0.453}, {"formula": "H2O", "space_group": "R-3", "share_of_atoms": 0.281, "formation_energy_eV_per_atom": -1.067, "structure_is_from": "the Materials Project"}, {"formula": "NH4Cl", "space_group": "P-43m", "share_of_atoms": 0.188, "formation_energy_eV_per_atom": -0.706, "structure_is_from": "the Materials Project"}, {"formula": "CO2", "space_group": "Pa-3", "share_of_atoms": 0.047, "formation_energy_eV_per_atom": -1.384, "structure_is_from": "the Materials Project"}, {"formula": "S", "share_of_atoms": 0.031}], "energy_above_that_mixture_meV_per_atom": 291}, "measured": ["Measured at 295 K: a = 4.715 Å, b = 12.288 Å, c = 12.581 Å, α = 81.37°, β = 84.46° and γ = 85.61° (Khalid et al., Acta Crystallographica E, 2010; COD 2225653). The relaxed volume is 6.9% smaller. In the measured cell, the relaxed fractional coordinates put the farthest atom 0.47 Å from its measured place."], "notes_on_the_results": {"notes": ["DFT reaches this structure both by itself and after a learned potential has taken the relaxation's first steps. No distortion of lower symmetry was looked for, except any that an order of spins or orbitals brings, so the crystal may be unstable against one.", "The crystal's relaxation moved far from the starting structure.", "Its volume ends 7% smaller than in the measured structure from which it began. The calculation leaves out thermal and zero-point expansion.", "The strongest bonds, judged by their lengths, form separate C₁₅H₁₀O₄NSCl groups, and the shortest contact between those is H–O at 1.85 Å. Between atoms other than H it is O–N at 2.86 Å.", "No moments survive from a start with parallel spins.", "The band gap is indirect, from the zone-boundary point k = (0.5, 0.5, 0.5) to the zone-boundary point k = (0, 0, 0.5). The least direct gap lies at the zone-boundary point k = (0, 0, 0.5). Here k is in the reciprocal axes of the conventional cell.", "In our tests on crystals of molecules, so narrow a gap in r²SCAN+rVV10 was typically 25 to 40% narrower than HSE06's, which may itself be too narrow."]}, "run_times": {"relaxation_and_ground_state": ["The learned potential PET-MAD, first guess at the structure, which DFT may not use (64 atoms): 47 s on 4 vCPUs (AMD EPYC).", "r²SCAN+rVV10 single point, 2 runs (64 atoms, 16 k-points, spin-polarised): 10 to 17 s each on 16 vCPUs (AMD EPYC).", "r²SCAN+rVV10 relaxation, 5 runs (64 atoms): from 8 s (12 k-points, 2 steps) to 34 s (12 k-points, 14 steps) on 16 vCPUs (AMD EPYC), summing to 1.8 min.", "r²SCAN+rVV10 single point with band energies, 2 runs (64 atoms, 16 k-points): 20 s (bands at 30 k-points) and 37 s (bands at 96 k-points) on 16 vCPUs (AMD EPYC).", "Together these used 55 vCPU-minutes."]}}